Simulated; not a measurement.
{"formula": "PbGe5Br12", "space_group": "C2/m", "property": "relaxed structure and formation energy", "method": {"name": "r²SCAN+rVV10", "program": "our DFT code", "known_error": "On layered crystals in our tests, it missed measured formation enthalpies by 0.08 eV per atom and volumes by 1.9% on average. Its competing phases and elements may have used any of our builds. Put on one zero, their energies agreed within 0.13 meV per atom in nine of ten, but about one magnetic run in fifty ended in another state."}, "notes": ["A learned potential took the relaxation's first steps, and DFT finished it. No distortion of lower symmetry was looked for, except any that an order of spins or orbitals brings, so the crystal may be unstable against one.", "The values with spin–orbit coupling rest on a further run, with no atom moved. All the others leave it out. In our tests on six compounds, our DFT code and VASP differed by 0.01 eV per atom on average in the coupling's effect on the formation energy.", "The hull is built from a list of measured and predicted phases of these elements, in the same method. Most of those were relaxed by a learned potential and then loosely by DFT, which in a few left the potential's cell as it was.", "Without spin–orbit coupling, which lowers free atoms of Tl, Pb, Bi and Po, the cohesive energy is too high.", "A label such as Ge1 counts that element's sites, in the structure's order.", "The formation energy is relative to fcc Pb, diamond Ge and solid Br₂.", "Our list of phases has no other structure of this formula, so none was compared.", "Without spin–orbit coupling, the gap in r²SCAN+rVV10 of a halide of Tl or Pb is typically about 10% too narrow."], "caution": "Some of these results are doubtful; see the notes after them.", "values": {"formation_energy_eV_per_atom": -0.62, "energy_above_hull_meV_per_atom": 25, "cohesive_energy_eV_per_atom": 2.91, "band_gap_eV": 2.35, "density_g_per_cm3": 4.69, "volume_Å3_per_atom": 30.06, "magnetic_order": "none", "formation_energy_with_spin_orbit_eV_per_atom": -0.602, "band_gap_with_spin_orbit_eV": 2.29, "dimensions_of_bonding": 2, "is_polar": false, "nearest_neighbours_Å": {"Ge–Br": 2.81, "Pb–Br": 3.01}, "neighbours": {"Pb": "6 Br at 3.01 Å [PbBr₆ octahedron]", "Ge1, Ge2 and Ge3": "6 Br at 2.81 to 2.84 Å [GeBr₆ octahedron, angles 88 to 96°]", "Br1 and Br3": "3 Ge at 2.82 to 2.84 Å", "Br2 and Br4": "2 Ge at 2.81 Å and 1 Pb at 3.01 Å"}, "lowest_mixture_of_other_formulas": [{"formula": "GeBr2", "space_group": "P2_1/c", "share_of_atoms": 0.833, "formation_energy_eV_per_atom": -0.563, "structure_is_from": "the Materials Project"}, {"formula": "PbBr2", "space_group": "Pnma", "share_of_atoms": 0.167, "formation_energy_eV_per_atom": -1.055, "structure_is_from": "the Materials Project"}], "energy_above_that_mixture_meV_per_atom": 25}, "structure": {"cell": {"a": 7.019, "b": 12.157, "c": 12.895, "beta": 100.47}, "sites": [["Pb", "2a", 0, 0, 0], ["Ge", "2d", 0, 0.5, 0.5], ["Ge", "4g", 0, 0.3333, 0], ["Ge", "4h", 0, 0.1666, 0.5], ["Br", "4i", 0.1252, 0, 0.3739], ["Br", "4i", 0.3127, 0, 0.868], ["Br", "8j", 0.125, 0.333, 0.3759], ["Br", "8j", 0.2224, 0.1784, 0.1319]], "relaxed_in": "r²SCAN+rVV10", "before_relaxation": {"source": "a calculated one from the Alexandria database", "space_group": "C2/m", "cell": {"a": 7.144, "b": 12.404, "c": 14.12, "beta": 90.05}, "sites": [["Pb", "2a", 0, 0, 0], ["Ge", "2d", 0, 0.5, 0.5], ["Ge", "4g", 0, 0.3334, 0], ["Ge", "4h", 0, 0.1667, 0.5], ["Br", "4i", 0.1663, 0, 0.3882], ["Br", "4i", 0.3568, 0, 0.8817], ["Br", "8j", 0.1663, 0.3334, 0.3884], ["Br", "8j", 0.1785, 0.1783, 0.1182]]}}, "notes_on_the_results": {"notes": ["Through its 6 Br, Pb shares edges with 6 Ge. Through their 6 Br, Ge1 and Ge3 each share edges with 6 Ge. Through its 6 Br, Ge2 shares edges with 3 Pb and 3 Ge.", "The strongest bonds, judged by their lengths, form layers, and the shortest contact between those is Br–Br at 3.83 Å.", "No moments survive from a start with parallel spins.", "Whether the band gap is direct is left open, since the calculated cell is nearly 3 copies of a smaller one, whose bands it folds together."]}, "run_times": {"relaxation_and_ground_state": ["The learned potential PET-MAD, first guess at the structure, which DFT may not use (18 atoms): 10 s on 4 vCPUs (Intel Xeon).", "Our DFT code, r²SCAN+rVV10 single point (18 atoms, 16 k-points, spin-polarised): 6 s on 16 vCPUs (Intel Xeon).", "Our DFT code, r²SCAN+rVV10 single point (18 atoms, 12 k-points): 7 s on 4 vCPUs (Intel Xeon).", "Our DFT code, r²SCAN+rVV10 relaxation, 3 runs (18 atoms): from 7 s (24 k-points, 2 steps) to 10 s (75 k-points, 2 steps) on 16 vCPUs (Intel Xeon), summing to 25 s.", "Our DFT code, r²SCAN+rVV10 single point with band energies, 2 runs (18 atoms, 24 k-points): 5 s (bands at 14 k-points) and 16 s (bands at 55 k-points) on 16 vCPUs (Intel Xeon).", "Our DFT code, r²SCAN+rVV10+SOC single point with band energies (18 atoms, 12 k-points, bands at 8 k-points): 16 s on 16 vCPUs (Intel Xeon).", "Together these used 19 vCPU-minutes."]}}